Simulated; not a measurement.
{"formula": "TmNiC2", "space_group": "Amm2", "property": "Bader charges", "method": {"name": "r²SCAN, with Bader's analysis of the density", "program": "our DFT code", "known_error": "In our tests on ten compounds of lanthanides with 4f in the core, our DFT code's charge on the lanthanide was 0.03 to 0.08 e higher than VASP's, and no other element's differed by more."}, "notes": ["A Bader charge is not an oxidation state: in a salt it's usually smaller, and in an alloy it also counts how the atoms share the space.", "Our own script averages the atoms' charges, and gives any maximum of the density on a bond between two like atoms of a non-metal or metalloid to those atoms.", "Electrons between the atoms, as in an electride, count as an atom's unless the density has a maximum there.", "The remaining notes are on the crystal's structure and ground state.", "Tm is calculated as trivalent, with its 4f electrons held in the core, so their moment and levels are left out. Its PAW file is pslibrary's, regenerated with an added f projector that was set by agreement with VASP."], "values": {"mean_charges_e": {"Tm": 1.82, "Ni": 0.12, "C": -0.97}, "mean_basin_volumes_Å3": {"Tm": 13.3, "Ni": 12.0, "C": 10.5}}, "structure": {"cell": {"a": 3.496, "b": 4.463, "c": 5.932}, "sites": [["Tm", "2a", 0, 0, 0], ["Ni", "2b", 0.5, 0, 0.3909], ["C", "4e", 0.5, 0.1535, 0.7005]], "relaxed_in": "r²SCAN", "starting_structure": "a calculated one from the Materials Project"}, "ground_state": {"method": "r²SCAN", "program": "our DFT code", "energy_above_hull_meV_per_atom": 0, "magnetic_order_without_4f_moments": "none"}, "run_times": {"this_property": ["Our DFT code, r²SCAN single point with Bader charges (4 atoms, 4,500 k-points): 38 s on 4 vCPUs (AMD EPYC)."]}}